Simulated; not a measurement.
{"formula": "Sr5Ga", "space_group": "P4/mmm", "property": "magnetic ground state among collinear orders", "method": {"name": "r²SCAN", "program": "dft", "known_error": "On metals with no moment on V to Ni or in an f shell in our tests, it told rightly whether a magnet has a net moment or is an antiferromagnet in 4 of 7, gave moments to 7 of 18 that have no magnetic order, and made weak magnets' moments several times too large. Its competing phases and elements may have used any of our builds. Put on one zero, their energies agreed within 0.13 meV per atom in nine of ten, but about one magnetic run in fifty ended in another state."}, "notes": ["The moments are spins alone, and a site's is that within a sphere whose radius is about 0.4 of its atom's shortest bond.", "A label such as Sr2 counts that element's sites, in the structure's order."], "caution": "Some of these results are doubtful; see the notes after them.", "values": {"magnetic_order": "antiferromagnetic", "kind_of_order_is_decided_in_this_method": true, "net_moment_μB_per_formula_unit": 0.0, "site_moments_μB": {"Sr2": [0.03, -0.03], "Sr3": [0.05, -0.05], "Ga": [0.19, -0.19]}}, "structure": {"cell": {"a": 3.992, "c": 17.385}, "sites": [["Sr", "1a", 0, 0, 0], ["Sr", "2g", 0, 0, 0.3924], ["Sr", "2h", 0.5, 0.5, 0.194], ["Ga", "1d", 0.5, 0.5, 0.5]], "relaxed_in": "r²SCAN", "starting_structure": "a calculated one from the Alexandria database"}, "ground_state": {"method": "r²SCAN", "program": "dft", "energy_above_hull_meV_per_atom": 23}, "notes_on_the_results": {"notes": ["By their coarse meshes of k-points, the list's energies can be several meV off.", "Spins are parallel out to 16.94 Å, and opposed in all of the Ga–Ga pairs at 17.38 Å and in half at 17.84 Å. The spins form alternating (001) layers, 17.4 Å apart. DFT often gives a metal weak moments that the real one lacks, so this one's may not be real.", "This is the lowest state found from seven collinear starts. The list's distances and energies, per Ga, are from rougher runs with fewer k-points, on the structure relaxed from parallel spins. With the two compared states relaxed and with the full k-points, this state lies 85 meV per Ga below parallel spins."]}}